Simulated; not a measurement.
{"formula": "Ba2Ag4InSn3", "space_group": "P-4m2", "property": "relaxed structure and formation energy", "method": {"name": "r²SCAN", "program": "dft", "known_error": "On alloys and other crystals with few anions or none in our tests, it missed measured formation enthalpies by 0.05 eV per atom and volumes by 1.5% on average. Its competing phases and elements may have used any of our builds. Put on one zero, their energies agreed within 0.13 meV per atom in nine of ten, but about one magnetic run in fifty ended in another state."}, "notes": ["A learned potential took the relaxation's first steps, and DFT finished it. No distortion of lower symmetry was looked for, except any that an order of spins or orbitals brings, so the crystal may be unstable against one.", "The values with spin–orbit coupling rest on a further run, with no atom moved. All the others leave it out.", "The hull is built from a list of measured and predicted phases of these elements, in the same method. Most of those were relaxed by a learned potential and then loosely by DFT, which in a few left the potential's cell as it was.", "In our tests the cohesive energies of 22 transition metals missed by 0.4 eV per atom on average, and a compound carries its elements' errors in proportion.", "The states at the Fermi level are averaged over about 0.1 eV.", "A label such as Ag1 counts that element's sites, in the structure's order.", "The formation energy is relative to bcc Ba, fcc Ag, tetragonal In and grey Sn.", "Our list of phases has no other structure of this formula, so none was compared.", "r²SCAN puts grey tin, the reference for Sn, about 0.1 eV per atom too far below white tin, the metal (against the real difference in Mehl et al., arXiv:2010.07168). So a metal's formation energy can be about 0.1 eV too high for each Sn atom, as our fit to measured intermetallics also finds, with a wide scatter. That changes its energy above the hull only where elemental Sn is a competing phase."], "structure": {"cell": {"a": 4.82, "c": 11.551}, "sites": [["Ba", "2g", 0, 0.5, 0.2426], ["Ag", "1a", 0, 0, 0], ["Ag", "1b", 0.5, 0.5, 0], ["Ag", "2g", 0, 0.5, 0.6338], ["In", "1c", 0.5, 0.5, 0.5], ["Sn", "1d", 0, 0, 0.5], ["Sn", "2g", 0, 0.5, 0.8743]], "relaxed_in": "r²SCAN", "before_relaxation": {"source": "a calculated one from the Alexandria database", "space_group": "P-4m2", "cell": {"a": 4.886, "c": 11.513}, "sites": [["Ba", "2g", 0, 0.5, 0.2423], ["Ag", "1a", 0, 0, 0], ["Ag", "1b", 0.5, 0.5, 0], ["Ag", "2g", 0, 0.5, 0.6332], ["In", "1c", 0.5, 0.5, 0.5], ["Sn", "1d", 0, 0, 0.5], ["Sn", "2g", 0, 0.5, 0.875]]}}, "values": {"formation_energy_eV_per_atom": -0.408, "energy_above_hull_meV_per_atom": 22, "cohesive_energy_eV_per_atom": 3.18, "band_gap_eV": 0.0, "states_at_fermi_level_per_eV_per_atom": 0.46, "unenhanced_sommerfeld_coefficient_mJ_per_K2_per_mol_of_atoms": 1.09, "density_g_per_cm3": 7.28, "volume_Å3_per_atom": 26.83, "magnetic_order": "none", "formation_energy_with_spin_orbit_eV_per_atom": -0.409, "band_gap_with_spin_orbit_eV": 0.0, "states_at_fermi_level_with_spin_orbit_per_eV_per_atom": 0.46, "dimensions_of_bonding": 3, "is_polar": false, "nearest_neighbours_Å": {"Ag–Sn": 2.78, "Ag–In": 2.86, "Ba–Sn": 3.67}, "neighbours": {"Ba": "6 Sn (4 at 3.67 and 2 at 3.83 Å), 8 Ag (4 at 3.69 and 4 at 3.70 Å) and 2 In at 3.83 Å [1 more Sn at 4.26 Å]", "Ag1 and Ag2": "4 Sn at 2.81 Å, 4 Ag at 3.41 Å and 4 Ba at 3.70 Å", "Ag3": "3 Sn (1 at 2.78 and 2 at 2.86 Å), 2 In at 2.86 Å and 4 Ba at 3.69 Å", "In": "4 Ag at 2.86 Å, 4 Sn at 3.41 Å and 4 Ba at 3.83 Å [distorted cuboctahedron]", "Sn1": "4 Ag at 2.86 Å, 4 In at 3.41 Å and 4 Ba at 3.83 Å [distorted cuboctahedron]", "Sn2": "5 Ag (1 at 2.78 and 4 at 2.81 Å) and 4 Ba at 3.67 Å [1 more Ba at 4.26 Å]"}, "lowest_mixture_of_other_formulas": [{"formula": "Ba2AgSn3", "space_group": "Fddd", "share_of_atoms": 0.3, "formation_energy_eV_per_atom": -0.662, "structure_is_by_analogy": true}, {"formula": "BaAg2Sn2", "space_group": "I4/mmm", "share_of_atoms": 0.25, "formation_energy_eV_per_atom": -0.432, "structure_is_from": "the Materials Project"}, {"formula": "BaAgIn2Sn", "space_group": "I4mm", "share_of_atoms": 0.25, "formation_energy_eV_per_atom": -0.497, "structure_is_from": "OQMD"}, {"formula": "Ag", "share_of_atoms": 0.2}], "energy_above_that_mixture_meV_per_atom": 22}, "notes_on_the_results": {"notes": ["No lower state came from starting with parallel or opposed spins."]}, "run_times": {"relaxation_and_ground_state": ["The learned potential PET-MAD, first guess at the structure, which DFT may not use (10 atoms): 12 s on 4 vCPUs (Intel Xeon).", "r²SCAN single point, 9 runs (10 atoms): from 13 s (128 k-points, light settings) to 28 s (300 k-points) on 4 vCPUs (AMD EPYC), summing to 3.2 min.", "r²SCAN single point, 3 runs (20 atoms, spin-polarised, light settings): from 19 s (64 k-points) to 30 s (75 k-points) on 16 vCPUs (AMD EPYC), summing to 69 s.", "r²SCAN relaxation (10 atoms, 144 k-points, 4 steps): 13 s on 16 vCPUs (AMD EPYC).", "r²SCAN single point with band energies (10 atoms, 192 k-points, bands at 104 k-points): 18 s on 16 vCPUs (AMD EPYC).", "r²SCAN single point with density of states (10 atoms, 72 k-points, 576-point k-mesh for the density of states): 34 s on 4 vCPUs (AMD EPYC).", "r²SCAN+SOC single point with density of states (10 atoms, 72 k-points, 576-point k-mesh for the density of states): 45 s on 16 vCPUs (AMD EPYC).", "Together these used 55 vCPU-minutes."]}}